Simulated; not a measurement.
{"formula": "Sr4BiI5", "space_group": "C2/m", "property": "point defect", "of": {"defect": "Bi on I's site", "site": ["I", "2c", 0, 0, 0.5]}, "method": {"name": "r²SCAN+rVV10 supercell at one k-point, searched from several starting structures in PBEsol, corrected for its size, and set against HSE06's band edges", "program": "VASP 6.6.1, with our DFT code for the band edges and the permittivity, and pydefect 0.10.1 for the correction"}, "notes": ["Charges from +2 to −2 were calculated, in a supercell of 50 atoms whose images lie 12.5 Å apart. There, at one mean-value k-point, away from Γ, VASP relaxed 22 defect structures with PBEsol, and then, with r²SCAN+rVV10, the best at each charge that the defect held. A relaxation stops, often at its first step in the second functional, once it is predicted to gain under 4 meV more in the first or 8 meV in the second, and that gain is counted. One that runs out of steps may have up to 50 meV left. The size correction (after Kumagai and Oba) uses a static permittivity of 6.2 to 8.0 by axis. Of three sites it is on the one that is lowest at a charge of −2, by 0.04 and 0.43 eV in PBEsol. Its other charges were started only there, and on another site its levels may differ.", "The remaining notes are on the crystal's structure and ground state.", "Without spin–orbit coupling, the gap in r²SCAN+rVV10 of a compound of Pb, Bi or Po can be far wider than the real one, as it is in PbTe and Bi₂Te₃.", "With spin–orbit coupling a gap in r²SCAN+rVV10 is usually too narrow, so it needn't be nearer the real one than the gap without."], "caution": "Some of these results are doubtful; see the notes after them.", "values": {"host_band_gap_eV": 1.99, "stable_charges": [1, 0, -1, -2], "transition_levels": [{"charges": "+1/0", "above_valence_band_eV": 0.06, "below_conduction_band_eV": 1.92}, {"charges": "0/-1", "above_valence_band_eV": 0.61, "below_conduction_band_eV": 1.38}, {"charges": "-1/-2", "above_valence_band_eV": 1.62, "below_conduction_band_eV": 0.36}], "formation_energy_with_fermi_level_at_valence_band_top_eV": {"+2": 2.17, "+1": 1.58, "0": 1.64, "-1": 2.25, "-2": 3.87}, "formation_energy_with_fermi_level_in_mid_gap_eV": 1.25, "growth_for_these_energies": {"favours_the_defect": "most", "chemical_potentials_from_elements_at_0_K_eV": {"Bi": -0.24, "I": -1.96}, "in_equilibrium_with": ["the phases into which the crystal would decompose, in its place", "solid SrI₂ from the Materials Project", "solid SrBiI from Alexandria"]}, "opposite_growth": {"chemical_potentials_from_elements_at_0_K_eV": {"Bi": -3.12, "I": -2.92}, "in_equilibrium_with": ["the phases into which the crystal would decompose, in its place", "elemental Sr", "solid SrI₂ from the Materials Project", "solid Sr₃BiI₃ from Alexandria"], "adds_to_formation_energy_eV": 1.92}, "unpaired_electrons": {"+1": 1, "0": 2, "-1": 1, "-2": 0}, "capture_of_a_carrier": {"charge_before": 0, "captures": "electron", "zero_phonon_line_eV": 1.38, "relaxation_energy_eV": 0.42, "mean_phonon_energy_meV": 12, "huang_rhys_factor": 35.6, "classical_barrier_to_nonradiative_capture_eV": 0.55, "emission_peak_if_radiative_eV": 0.96, "emission_width_at_300_K_eV": 0.35}}, "structure": {"cell": {"a": 20.584, "b": 4.78, "c": 9.294, "beta": 106.03}, "sites": [["Sr", "4i", 0.1651, 0, 0.1063], ["Sr", "4i", 0.4955, 0, 0.7559], ["Bi", "2a", 0, 0, 0], ["I", "2c", 0, 0, 0.5], ["I", "4i", 0.3322, 0, 0.1509], ["I", "4i", 0.3278, 0, 0.6485]], "relaxed_in": "r²SCAN+rVV10", "starting_structure": "a calculated one from the Open Quantum Materials Database"}, "ground_state": {"method": "r²SCAN+rVV10", "program": "our DFT code", "energy_above_hull_meV_per_atom": 7, "magnetic_order": "none"}, "repeats": [{"of": "the study of a defect", "report": ["With r²SCAN+rVV10, our DFT code recomputed the charge states that are stable or nearly so, on VASP's structures, with its own PAW files and elemental energies. The conditions of growth, the permittivity and HSE06's shift of the band edges weren't recomputed. Our DFT code's orbitals weren't examined, so VASP's runs decide which states count, and which of them move with a band edge. VASP's values are in brackets. Counting from the valence-band top, it has (+1/0) at 0.06 eV (0.06 eV); (0/−1) at 0.61 eV (0.61 eV); (−1/−2) at 1.64 eV (1.62 eV). The defect's formation energy in mid-gap is 1.24 eV (1.25 eV), and its emission peaks at 0.95 eV (0.96 eV). The band is 0.35 eV wide (0.35 eV) at 300 K, but that keeps the phonons' energy from VASP's forces. The light is that of the transition that was picked from VASP's levels, and its relaxation is 0.43 eV (0.42 eV)."], "run_times": {"this_calculation": ["Our DFT code, r²SCAN+rVV10 single point, 2 runs (50 atoms, 1 k-point): 51 s and 91 s (charged cell) on 4 vCPUs (Intel Xeon).", "Our DFT code, r²SCAN+rVV10 single point, 4 runs (50 atoms, 1 k-point, spin-polarised): from 38 s to 61 s (charged cell) on 16 vCPUs (Intel Xeon), summing to 3.0 min.", "pydefect, finite-size charge corrections, 4 runs: 2 to 3 s each on 4 vCPUs (Intel Xeon), summing to 10 s.", "Our DFT code, r²SCAN+rVV10 single point with band energies (10 atoms, 48 k-points, bands at 4 k-points): 32 s on 4 vCPUs (Intel Xeon).", "Our DFT code, r²SCAN+rVV10 single point with band energies (10 atoms, 48 k-points, bands at 26 k-points): 10 s on 16 vCPUs (Intel Xeon).", "Together these used 64 vCPU-minutes."]}}], "notes_on_the_results": {"notes": ["Aligned by the mean electrostatic potential, HSE06's valence-band top lies 0.19 eV below r²SCAN+rVV10's, and its conduction-band bottom 0.18 eV above r²SCAN+rVV10's, whose gap is 1.61 eV with the supercell's settings. These values leave out spin–orbit coupling, which narrows the ground state's gap by 0.28 eV. Unless it is said below, a deep level stays put while those edges move, so its depth changes by that edge's shift.", "At a charge of −2, it has 4 Sr at 3.19 to 3.22 Å, where I had 4 Sr at 3.39 Å. At a charge of −1, with one unpaired electron and 92% of the atoms' spin on one Bi, it has 4 Sr at 3.32 Å, where I had 4 Sr at 3.39 Å. At a charge of 0, with two unpaired electrons and 73% of the atoms' spin on one Bi, it has 4 Sr at 3.42 Å, where I had 4 Sr at 3.39 Å. At a charge of +1, with one unpaired electron and 88% of the atoms' spin on one Bi, it has 1 Bi at 3.13 Å and 4 Sr at 3.32 to 3.79 Å, where I had 4 Sr at 3.39 Å, and lies 0.7 Å off the site, and one Bi atom has moved 0.8 Å towards the defect's site.", "These energies put the crystal 7 meV per atom above its competing phases of other formulas, which is within the functional's error, so it is taken as level with them, which narrows the chemical potentials' range or fixes them.", "At a charge of 0 the defect can capture an electron from the conduction-band bottom, which frees 1.38 eV. The atoms then move, by 8.9 amu^½ Å in mass-weighted distance, and give 0.42 eV to phonons, so the emission peaks at 0.96 eV. Of that relaxation, 0.14 eV is the correction for the cell's size, mostly for the ions' polarisation beyond it. The motion and its forces are only those within the cell. By the forces that set off that motion, the phonons' mean energy is 12 meV, and so the Huang–Rhys factor is 36. That makes the band 0.17 eV wide at half its height in the cold, and 0.35 eV at 300 K. The two states' parabolas cross 0.55 eV up, which is the classical barrier to capture without light. Any error in HSE06's gap passes into these energies. Stiff modes rule the phonons' mean energy, so the Huang–Rhys factor is a lower bound. In our tests in GaN, this method's emission peaks were 0.15 to 0.9 eV too low.", "At a charge of +2 at least one starting structure didn't settle, or rearranged the whole cell, and is left out.", "I₂ is taken as no richer than at 1000 K and 1 bar, and all else is at 0 K. With the Fermi level less than 0.05 eV below the conduction-band bottom its energy is below zero, so it would form until it had pushed the Fermi level back.", "At a charge of +2, where it isn't stable, the last carriers may be the band's own, which only so small a cell holds near the defect. The level (+1/0) lies inside r²SCAN's own valence band, and would leave the gap if it moved with that edge to HSE06's. The level (+1/0) lies so near the valence-band top that the charge +1 may not be stable. Each charge's spin was chosen at a k-point that splits degenerate levels, and in PBEsol unless another came close there, so a higher one may be the true one. Only the nearest neighbours are listed, so longer bonds may be left out."], "on_the_method": {"known_error": "This sort of defect wasn't checked systematically, but donors' levels deeper than 0.1 eV were 0.4 eV from measured ones on average, and anion vacancies' 0.6 eV; formation energies were 0.5 eV off for Schottky and Frenkel pairs, nearly all in halides, and a like calculation of neutral oxygen vacancies was 0.8 eV off."}}, "run_times": {"this_property": ["Our DFT code, r²SCAN single point, 2 runs (10 atoms): 7 s (24 k-points) and 32 s (96 k-points) on 4 vCPUs.", "Our DFT code, r²SCAN single point with band energies (10 atoms, 24 k-points, bands at 74 k-points): 14 s on 16 vCPUs (Intel Xeon).", "Our DFT code, r²SCAN single point with band energies, 2 runs (10 atoms): 13 s (48 k-points, bands at 4 k-points) and 30 s (24 k-points, bands at 37 k-points) on 4 vCPUs (Intel Xeon).", "Our DFT code, HSE06 single point with band energies (10 atoms, 30 k-points, bands at 2 k-points): 2.5 min on 16 vCPUs (Intel Xeon).", "Our DFT code, r²SCAN DFPT Γ-point phonons, permittivity and Born charges with their ground state (10 atoms, 36 k-points, further k-points of its own for the field's response): 2.2 min on 16 vCPUs (Intel Xeon).", "pydefect, finite-size charge corrections, 24 runs: 2 to 3 s each on 4 vCPUs, summing to 54 s.", "Its runs, timed or not, include those on the perfect crystal, and any on an element, but not those behind its hull of competing phases."]}}